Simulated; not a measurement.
{"formula": "ZnIn2S4", "space_group": "P2/m", "property": "spin–orbit splittings at the band edges", "method": {"name": "r²SCAN with spin–orbit coupling", "program": "dft", "known_error": "In our tests on 11 semiconductors with no atom heavier than tellurium, r²SCAN's split-off energies were typically 5% under the measured ones (in Carrier and Wei, arXiv:cond-mat/0403409), while its gaps are usually too narrow, and its spin splittings have had only one test against measurement (Sakano et al., arXiv:1205.3005)."}, "notes": ["The bands, and so the gap, were made self-consistent with spin–orbit coupling, with no atom moved.", "The crystal has an inversion, which with time reversal keeps every level twofold, so no band's spins are split.", "Coordinates of k are in the reciprocal axes of the conventional cell.", "The remaining notes are on the crystal's structure and ground state.", "The gap in r²SCAN+rVV10 is typically 20 to 30% too narrow, by our tests."], "values": {"r²SCAN_gap_without_the_coupling_eV": 2.02, "r²SCAN_gap_with_the_coupling_eV": 2.02, "valence_top_at": "near k = (0.12, 0.04, −0.04)", "conduction_bottom_at": "Γ", "valence_spin_splitting_meV": 0, "valence_spin_splitting_coefficient_α_eV_Å": 0, "conduction_spin_splitting_meV": 0, "conduction_spin_splitting_coefficient_α_eV_Å": 0}, "measured": ["Measured on ZnIn2S4 (layered): band gap 2.96 eV (77 K, E perpendicular to c, reflectivity).", "Measured on ZnIn2S4 (phase not stated): band gap 2.2 eV.", "Measured on ZnIn2S4 (hexagonal, P63mc): optical gap 2.44 eV (powder, hydrothermal flower-like particles about 1 um across, approximate value, UV-vis diffuse reflectance)."], "structure": {"cell": {"a": 6.695, "b": 3.869, "c": 12.545, "beta": 100.07}, "sites": [["Zn", "2m", 0.2379, 0, 0.697], ["In", "1a", 0, 0, 0], ["In", "1e", 0.5, 0.5, 0], ["In", "2n", 0.278, 0.5, 0.3181], ["S", "2m", 0.1071, 0, 0.3802], ["S", "2m", 0.2956, 0, 0.8884], ["S", "2n", 0.2026, 0.5, 0.1123], ["S", "2n", 0.3566, 0.5, 0.627]], "relaxed_in": "r²SCAN+rVV10", "starting_structure": "a calculated one from the Alexandria database"}, "ground_state": {"method": "r²SCAN+rVV10", "program": "dft", "energy_above_hull_meV_per_atom": 14, "magnetic_order": "none"}, "notes_on_the_results": {"notes": ["Without the coupling, neither edge is a threefold level that lies clear of the other bands, so no split-off energy is given.", "The remaining notes are on the crystal's structure and ground state.", "The crystal lies 14 meV per atom above another structure of this formula, one from the Materials Project in space group Fd-3m."]}, "run_times": {"this_property": ["r²SCAN single point, 2 runs (14 atoms): 8 s (36 k-points) and 29 s (120 k-points) on 4 vCPUs (Intel Xeon).", "r²SCAN single point with band energies (14 atoms, 36 k-points, bands at 92 k-points): 10 s on 16 vCPUs (Intel Xeon).", "r²SCAN single point with band energies, 2 runs (14 atoms, 36 k-points): 14 s (bands at 8 k-points) and 20 s (bands at 24 k-points) on 4 vCPUs (Intel Xeon).", "r²SCAN+SOC single point with band energies (14 atoms, 36 k-points, with a search for the band edges over many further k-points): 12 s on 16 vCPUs (AMD EPYC).", "Together these used 11 vCPU-minutes."]}}